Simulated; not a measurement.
{"material": "A free film of polar orthorhombic (Pca2₁) Hf0.5Zr0.5O2 with (101) faces, 8 layers of cations thick, at -3% biaxial strain, with 1 × (OH⁻ added on the polarisation's positive face and H⁺ added on its negative one) in the cell", "series": ["A free film of polar orthorhombic (Pca2₁) Hf0.5Zr0.5O2 with (101) faces, 8 layers of cations thick, with 1 × (OH⁻ added on the polarisation's positive face and H⁺ added on its negative one) in the cell. What changes is the strain.", "A free film of polar orthorhombic (Pca2₁) Hf0.5Zr0.5O2 with (101) faces, 8 layers of cations thick, at -3% biaxial strain. What changes is what cancels the polarisation's bound charge.", "A free film of a compound in the phase polar orthorhombic (Pca2₁) with (101) faces, 8 layers of cations thick, at -3% biaxial strain, with 1 × (OH⁻ added on the polarisation's positive face and H⁺ added on its negative one) in the cell. What changes is the compound."], "method": "Plane-wave PAW DFT in VASP 6.6.1, with static nuclei and a 600 eV cutoff, on a neutral periodic film of Zr8Hf8O33H2 with 14 Å of vacuum and a dipole correction. It was cut from the crystal's r²SCAN+rVV10 structure (indexed on a cell of 5.248, 5.039 and 5.061 Å at 90.0°, 90.2° and 90.0°), with a face of 4.888 × 7.085 Å at 90.0°. Hf and Zr fill alternate planes, which cross the film. Energies are on a 2×1 k-mesh that is shifted off Γ. Levels are on a 2×2 one with Γ, which can miss a band's edge, and so are HSE06's energies, as differences from r²SCAN+rVV10's. One-shot HSE06 is HSE06's energy and levels on r²SCAN+rVV10's orbitals, without self-consistency. There is no vibrational energy, substrate or electrode. The learned potential PET-MAD, with an electrostatic term of ours, relaxed 792 arrangements of a face on 1 cut of the crystal, with the inside held, and then 34 whole films. It also relaxed 2 starts made from the forms that like films take at another thickness or strain, in a smaller cell or in a like compound, or from its own with Hf and Zr exchanged. With steps from PET-MAD, r²SCAN+rVV10 relaxed 1 structure. No larger cell was searched, and no other phase unless this film or a like one fell into it. Every atom was free, with no symmetry. The other functionals' values are single points on that structure and on its crystal's. By our own marks, a film keeps its phase if at most a twentieth of its middle layers' bonds break, as few are new, and as vectors they lie within 0.35 Å of the crystal's on average. A bond that moves by over 1.2 Å counts as broken.", "known_errors": ["We have no measured energy for this sort of ending.", "The crystals' ionisation energies in HSE06, one-shot or self-consistent, against 9 from photoemission on oxides and GaN: 7% off on average (our mark is 10%), and 3 are too large in size; the changes between them are 71% off (mark 50%), and 24 of 27 go the right way. This missed our marks.", "A search with twice the effort, from another seed, found a lower form, by over 0.02 J/m², in 3 of 34 films with an ending or moved ions that keep their phase. The largest gain was 0.09 J/m², or 8% of their mean surface energy.", "The records give the forms so found, but a film with no such start may have missed as much.", "With hydrogen on the faces, the levels depend on which of several nearly tied arrangements is lowest. In 33 of our first 94 watered films with several forms, those within 0.1 eV of each other differed by over 0.5 eV in the vacuum's step, and by up to 1.9 eV, or 30% of an ionisation energy.", "In PBEsol, Quantum ESPRESSO's energies for each area differ from VASP's by 1.1% on average, in 82 of our bare films.", "On average over the 306 of our bare Hf0.5Zr0.5O2 films that had both, one-shot HSE06 differs from self-consistent HSE06 by 0.2% in the energy for each area, +0.05 eV (+0.6%) in the ionisation energy and +0.13 eV (+2.4%) in the gap."], "doubts": ["Some of these results are doubtful; see the notes after them."], "thickness_at_the_crystal's_density_nm": 1.49, "r²SCAN+rVV10_phase": "Of the 81 bonds that its middle has as cut, it has broken 0, and it has made 0 new. As vectors they lie 0.10 Å from the crystal's. The coordination there is 6.7. So it keeps its phase.", "energies": {"about": "The film's energy over that of its crystal under the same strain and the gases, for the area of its two faces, so it's their mean. The cell takes up 1 H2O, as free molecules at 0 K.", "surface_energy_J_per_m2": {"r²SCAN+rVV10": 1.341, "r²SCAN": 1.129, "PBEsol": 1.064, "LDA": 1.229, "one-shot HSE06": 1.074, "HSE06": 1.07, "spread_as_percent_of_the_main_value": 21}, "the_compound's_usual_phase": "monoclinic (P2₁/c)", "the_film's_energy_over_that_phase's_crystal_and_the_gases_meV_per_cation": {"r²SCAN+rVV10": 480.1, "r²SCAN": 450.2, "PBEsol": 411.9, "LDA": 410.1, "one-shot HSE06": 434.6, "HSE06": 433.9}, "its_own_crystal's_part_of_that_meV_per_cation": {"r²SCAN+rVV10": 117.9, "r²SCAN": 145.3, "PBEsol": 124.4, "LDA": 78.1, "one-shot HSE06": 144.4, "HSE06": 144.8}, "energy_of_the_change_from_the_bare_film_eV": {"for": "each pair of charges", "r²SCAN+rVV10": -4.002, "r²SCAN": -3.694, "PBEsol": -3.57, "LDA": -4.137, "one-shot HSE06": -3.347, "HSE06": -3.338, "methods_agree_on_the_sign": "yes"}}, "r²SCAN+rVV10_stress": {"about": "The film's stress beyond its crystal's, as the mean of its two faces. It's positive where a face would shrink, and x is along the cell's first axis.", "surface_stress_N_per_m": {"xx": 1.9, "yy": 5.69, "xy": -1.4}, "the_crystal's_own_GPa": {"xx": -13.33, "yy": -12.98, "xy": 0.07}}, "r²SCAN+rVV10_polarisation": {"the_crystal's_bound_charge_by_formal_charges": "0.95 e on each face of the cell (44 μC/cm²), positive on the bottom", "opposite_charge_of_the_moved_ions_e": 1, "cations'_mean_shift_against_the_anions_along_x_y_and_the_normal_A": {"in_the_crystal": [0.0, -0.218, -0.221], "in_the_film's_middle": [0.0, -0.245, -0.248]}, "about_that_shift": "The film's is the crystal's, plus the mean change in each middle cation's offset from the centre of the 8 anions that are its nearest in the unstrained crystal.", "that_shift_in_the_middle_along_the_crystal's_as_percent_of_it": 112}, "levels_eV": {"the_top's_vacuum_over_the_bottom's": {"r²SCAN+rVV10": 0.0, "r²SCAN": -0.01, "PBEsol": 0.02, "LDA": 0.06, "HSE06": -0.07}, "about_the_edges": "Against the vacuum beside each face. The film's own edges are its last filled and first empty levels, wherever in the film they lie. The crystal's edges are those of the bulk, placed by the mean potential at the middle layers' cations, so they leave out surface states and confinement.", "the_film's_own_edges": {"r²SCAN+rVV10": {"top": {"ionisation_energy": 6.17, "electron_affinity": 2.02}, "bottom": {"ionisation_energy": 6.17, "electron_affinity": 2.02}, "gap": 4.15}, "one-shot HSE06": {"top": {"ionisation_energy": 6.93, "electron_affinity": 1.58}, "bottom": {"ionisation_energy": 6.93, "electron_affinity": 1.58}, "gap": 5.35}, "HSE06": {"top": {"ionisation_energy": 6.85, "electron_affinity": 1.55}, "bottom": {"ionisation_energy": 6.91, "electron_affinity": 1.61}, "gap": 5.3}}, "the_crystal's_edges": {"r²SCAN+rVV10": {"top": {"ionisation_energy": 6.38, "electron_affinity": 1.79}, "bottom": {"ionisation_energy": 6.38, "electron_affinity": 1.79}, "gap": 4.59}, "one-shot HSE06": {"top": {"ionisation_energy": 7.13, "electron_affinity": 1.33}, "bottom": {"ionisation_energy": 7.14, "electron_affinity": 1.33}, "gap": 5.8}, "HSE06": {"top": {"ionisation_energy": 7.02, "electron_affinity": 1.3}, "bottom": {"ionisation_energy": 7.09, "electron_affinity": 1.37}, "gap": 5.72}}, "change_in_the_crystal's_ionisation_energy_from_the_bare_film_as_the_faces'_mean": {"r²SCAN+rVV10": -0.41, "one-shot HSE06": -0.41, "HSE06": -0.44, "methods_agree_on_the_sign": "yes"}}, "r²SCAN+rVV10_structure": {"about": "Coordinations are Hoppe's effective ones, with their weighted bond lengths. An anion's charge is Bader's, with its hydrogens'. A face's anions are those down to 1.2 Å under its outer layer of cations.", "space_group_within_0.05_A": "P1", "its_cut_leaves_two_like_faces": false, "the_crystal": {"coordination": 6.8, "bond_A": 2.118, "bader_charge_e": 2.66, "anions": ["4 O on 3 cations at 2.09 Å, -1.32 e", "4 O on 4 cations at 2.16 Å, -1.34 e"]}, "layers_of_cations_from_the_top": {"coordination": [5.1, 6.4, 6.8, 6.7, 6.7, 6.8, 6.8, 5.2], "bond_A": [2.061, 2.109, 2.118, 2.118, 2.119, 2.13, 2.149, 2.06], "bader_charge_e": [2.6, 2.65, 2.66, 2.66, 2.66, 2.66, 2.64, 2.6]}, "spacings_between_them_A": [1.712, 1.941, 1.843, 1.869, 1.87, 1.845, 1.723], "their_changes_from_the_crystal's_percent": [-8.4, 3.9, -1.4, 0.0, 0.1, -1.2, -7.8], "each_face's_anions_and_any_foreign_ones_inside": {"top": ["1 O on 2 cations at 1.97 Å, -1.24 e", "3 O on 3 cations at 2.12 Å, -1.31 e", "1 OH on 2 cations at 2.21 Å, -0.70 e"], "bottom": ["1 O on 2 cations at 2.00 Å, -1.27 e", "2 O on 3 cations at 2.18 Å, -1.33 e", "1 OH on 2 cations at 2.21 Å, -0.69 e"]}, "cell_A": [[4.888, 0.0, 0.0], [0.0, 7.085, 0.0], [0.0, 0.0, 29.2]], "fractional_positions": {"O": "0.9042 0.9568 0.7600; 0.5653 0.4476 0.7320; 0.4538 0.9691 0.7224; 0.0755 0.5874 0.7219; 0.0696 0.2052 0.6923; 0.4586 0.7062 0.6617; 0.9121 0.8426 0.6608; 0.5416 0.2281 0.6589; 0.9279 0.4710 0.6282; 0.5446 0.9698 0.5978; 0.0829 0.1023 0.5967; 0.4541 0.4840 0.5946; 0.0773 0.7335 0.5652; 0.4543 0.2297 0.5332; 0.9132 0.3652 0.5323; 0.5487 0.7440 0.5313; 0.9147 0.9963 0.5028; 0.0905 0.6340 0.4699; 0.5461 0.4894 0.4693; 0.4448 0.0052 0.4667; 0.0886 0.2569 0.4396; 0.9004 0.9104 0.4083; 0.4521 0.7582 0.4061; 0.5564 0.2627 0.4007; 0.9048 0.5304 0.3816; 0.0974 0.2019 0.3456; 0.4340 0.5392 0.3420; 0.5568 0.0191 0.3351; 0.1108 0.8350 0.3253; 0.8466 0.5479 0.2906; 0.3988 0.3154 0.2706; 0.8656 0.1382 0.2660; 0.3494 0.8182 0.2469", "H": "0.1032 0.9543 0.7594; 0.7974 0.2070 0.2400", "Hf": "0.7144 0.1905 0.7224; 0.2547 0.4542 0.6689; 0.7295 0.7072 0.6008; 0.2666 0.9695 0.5370; 0.7306 0.2271 0.4722; 0.2710 0.4891 0.4109; 0.7474 0.7567 0.3510; 0.2526 0.0489 0.2838", "Zr": "0.7314 0.7199 0.7195; 0.2712 0.9792 0.6558; 0.7284 0.2450 0.5910; 0.2706 0.5032 0.5285; 0.7269 0.7658 0.4654; 0.2702 0.0303 0.3986; 0.7228 0.3055 0.3321; 0.2433 0.5872 0.2813"}}, "notes_on_the_results": {"doubts": ["The bare film that its change counts from is only metastable, 0.17 J/m² over one that has left the phase, in r²SCAN+rVV10."]}, "run_times": ["a search of the faces with the learned potential PET-MAD, 5 runs (48 to 51 atoms): 221 to 584 s each on 16 vCPUs (AMD EPYC, Intel Xeon).", "relaxations with the learned potential PET-MAD, 6 runs (48 to 51 atoms): 41 to 159 s each on 8 vCPUs (AMD EPYC, Intel Xeon).", "a film's PBEsol single point in Quantum ESPRESSO (48 atoms): 376 s on 16 vCPUs (AMD EPYC).", "a crystal's PBEsol single point in Quantum ESPRESSO (12 atoms): 55 s on 8 vCPUs (AMD EPYC)."]}